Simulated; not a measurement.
{"material": "amorphous SiO₂/largely crystalline HfO₂ with an oxide layer of 50% Al and 50% Ca", "family": "dipole layers between amorphous silica and largely crystalline hafnia", "design": {"dopant": "Ca", "codopant": "Al", "share": 50}, "added_cations_1e14_per_cm2": {"Al": 3.63, "Ca": 3.63}, "method": "Learned potentials made this structure. NEP89 quenched the two films, and PET-MAD relaxed them, and then, with every mass set to 25 u, melted the middle of the stack at 5000 K, held it at 3200 K for 4.5 ps, cooled it to 1400 K in 9 ps and then to 100 K, and relaxed it. r²SCAN at 500 eV (PAW, Γ point, dipole correction) then relaxed it for up to 12 steps, towards 0.12 eV/Å. Atoms tagged 0 stayed where the potentials put them, and those tagged 2 moved as one body. The undoped stacks' and crystalline oxides' values were calculated beforehand in the DFT code, with the same PAW files. A threshold shift is the vacuum step of a blank, which is the same stack with a layer of HfO₂, less this stack's.", "check_against_measurements": "This method missed its check: for six elements, differences between mean shifts were 0.32 V off, where 0.25 was allowed and predicting no change gives 0.44. That supports a large change's direction, and not its size. The other quantities are unchecked. Measured with Al alone, in other stacks: +40 mV for each 10¹⁴/cm² (Suarez-Segovia et al., IEEE Electron Device Letters), and +0.12 V for 0.56 nm of its oxide (Zheng et al., IEEE Transactions on Electron Devices, 2022). No measured shift was compared for Ca.", "limits": "There is no silicon channel, gate metal or fixed charge, and the layer was put at the interface by hand. The potentials have no explicit long-range electrostatics. PET-MAD's energies favour large dipoles more than r²SCAN's do, so it probably exaggerates differences between layers. The slab's free faces can set its gap. The melt's height is fixed by an assumed volume for each oxide, which the added thickness mostly repeats.", "note": "This is one small glass. Its step scatters from glass to glass by 0.6 to 1.2 V, depending on the layer, so only the mean of many is a prediction. A state's shares are as the DFT code divides it among the atoms, and another division would give other shares.", "zero_of_the_shifts": "The blank only adds HfO₂ to HfO₂, which should shift nothing, yet its vacuum step lies 0.26 ± 0.05 V from that of the stack with no layer, for an unknown cause. So the zero of these shifts is unsure by about that much, and those from the blank were mostly more negative than the measured ones.", "threshold_shift_of_all_cells_V": {"mean": -0.407, "standard_error": 0.08, "cells": 128, "mean_from_the_stack_with_no_layer": -0.143}, "r2SCAN": {"vacuum_step_hafnia_less_silica_eV": -1.78, "slab_gap_eV": 2.917, "highest_filled_state_shares": {"O": 0.94, "Si": 0.05, "Hf": 0.0, "Al": 0.0, "Ca": 0.01}, "lowest_empty_state_shares": {"O": 0.47, "Si": 0.0, "Hf": 0.53, "Al": 0.0, "Ca": 0.0}, "threshold_shift_V": 0.896, "largest_force_left_eV_per_angstrom": 0.072, "dopants": {"Al": {"effective_coordination_number": 4.09, "oxygen_bond_angstrom": 1.788, "share_of_its_oxygens_on_Si": 0.4, "share_of_its_oxygens_on_Hf": 0.67}, "Ca": {"effective_coordination_number": 4.81, "oxygen_bond_angstrom": 2.342, "share_of_its_oxygens_on_Si": 0.74, "share_of_its_oxygens_on_Hf": 0.32}}, "Si_O_Si_bridges": 39, "oxygens_on_one_Si": 17, "O_O_bonds": 0}, "structure_from_the_learned_potentials": {"cell_angstrom": [10.5, 10.5, 28.0], "elements": "O Si O O O O Si O O O Si O O Si O O Si Si Si O O Si O O O Si Si O Si O O O Si O O Si Si O O Si O Si O Si O O O O Si Si O O Si O O Si O O Si O O O O O O O Si O O O Si O O O Hf O O O O O Hf O O Hf O O Hf O O O Hf O O O Hf O O O Hf O Hf O O O O O O O O O O O Hf O O Hf Hf Hf O O Hf O O Hf Hf Hf Hf Hf Hf Hf O O O Hf Hf Hf O O O O O O Hf O O Al Ca Al Ca O O O O O Al O O O O Al Ca Ca", "tags": "010010001011001101110100101100110100100110001000000100100001011101101111112212221112112212212112212111222112122222112122222121222111111121111212111111111111111111", "positions_angstrom": [[7.891, 5.193, 6.171], [0.034, 1.99, 10.593], [6.822, 0.282, 7.901], [1.609, 0.13, 7.851], [1.653, 1.689, 10.223], [0.536, 1.276, 5.73], [8.693, 3.921, 6.835], [8.406, 7.182, 7.872], [0.022, 8.562, 12.384], [0.491, 7.145, 7.765], [9.259, 4.53, 9.901], [7.691, 1.987, 9.768], [2.058, 3.404, 5.221], [9.74, 7.282, 8.811], [9.666, 6.105, 9.934], [6.761, 8.77, 9.83], [4.563, 2.6, 8.11], [0.878, 8.37, 10.97], [2.042, 5.701, 12.162], [1.456, 6.856, 11.147], [5.439, 8.671, 7.604], [10.143, 9.301, 13.783], [3.94, 5.146, 5.082], [1.858, 6.798, 5.492], [5.684, 6.081, 9.156], [4.308, 0.776, 5.781], [4.12, 6.008, 14.303], [0.581, 5.678, 16.061], [6.03, 9.64, 8.755], [7.02, 7.79, 5.698], [7.561, 8.032, 15.419], [4.362, 9.164, 11.92], [7.302, 1.797, 8.167], [10.223, 8.482, 9.809], [4.41, 7.724, 5.337], [0.564, 7.515, 6.168], [7.277, 8.804, 14.007], [9.622, 7.086, 5.54], [4.414, 2.258, 5.032], [3.943, 3.342, 11.056], [9.917, 1.449, 11.913], [1.221, 1.483, 8.654], [6.127, 2.892, 8.207], [3.434, 6.524, 5.818], [5.3, 5.422, 13.333], [3.928, 3.719, 7.155], [5.436, 10.142, 5.424], [4.317, 1.161, 7.373], [8.194, 6.815, 6.292], [3.628, 3.622, 5.566], [8.135, 2.38, 6.883], [3.784, 7.781, 9.721], [0.884, 2.815, 6.15], [3.536, 6.479, 7.428], [10.127, 1.418, 9.063], [1.424, 10.497, 6.23], [8.848, 4.271, 8.396], [2.868, 0.084, 5.493], [5.616, 8.594, 5.988], [10.467, 3.634, 10.43], [0.703, 9.109, 5.911], [5.936, 9.628, 14.411], [2.916, 4.612, 11.299], [4.589, 10.205, 9.469], [10.112, 3.799, 6.062], [3.863, 2.725, 9.556], [4.546, 6.94, 8.592], [1.507, 2.741, 7.667], [4.586, 7.166, 15.299], [0.657, 10.447, 14.257], [3.704, 9.266, 10.481], [2.061, 9.428, 10.673], [5.51, 3.811, 11.211], [8.918, 3.66, 17.397], [10.237, 0.556, 21.438], [8.489, 9.94, 21.151], [6.413, 7.907, 17.912], [6.737, 9.618, 22.963], [8.488, 7.216, 20.959], [8.484, 1.966, 20.952], [5.004, 6.657, 18.722], [8.583, 6.208, 17.116], [6.359, 3.987, 15.506], [4.986, 8.47, 22.54], [10.058, 6.198, 19.299], [8.595, 9.844, 13.775], [1.486, 8.472, 22.544], [1.485, 4.694, 21.154], [3.427, 2.459, 17.931], [4.986, 9.941, 21.149], [8.486, 3.217, 22.538], [6.803, 0.546, 19.354], [8.487, 4.691, 21.152], [8.92, 9.044, 18.27], [8.237, 7.324, 18.808], [3.237, 1.925, 22.907], [3.241, 7.176, 22.916], [5.322, 0.124, 17.121], [6.736, 5.805, 21.443], [5.044, 5.193, 17.438], [8.605, 0.418, 18.46], [1.111, 0.983, 16.89], [4.984, 4.693, 21.152], [6.733, 7.177, 22.911], [6.735, 1.925, 22.906], [3.072, 6.357, 19.354], [0.785, 3.279, 17.925], [4.982, 7.218, 20.956], [3.122, 0.242, 19.311], [4.984, 1.967, 20.952], [10.233, 1.924, 22.91], [1.486, 9.942, 21.151], [3.236, 0.556, 21.437], [1.483, 7.22, 20.961], [3.255, 9.594, 15.565], [1.677, 1.673, 18.726], [8.488, 8.47, 22.542], [10.358, 5.051, 17.726], [3.235, 9.618, 22.964], [1.483, 1.969, 20.954], [4.985, 3.217, 22.538], [10.238, 9.616, 22.967], [10.234, 7.174, 22.92], [2.364, 8.322, 19.179], [10.236, 5.807, 21.446], [5.474, 3.4, 13.509], [1.484, 3.22, 22.54], [6.738, 0.554, 21.436], [3.235, 5.808, 21.444], [5.202, 8.824, 16.259], [1.183, 8.582, 17.739], [4.635, 2.149, 14.913], [6.85, 5.762, 19.289], [7.044, 4.417, 17.278], [5.027, 1.216, 18.632], [4.396, 3.438, 16.392], [6.735, 4.366, 22.965], [10.347, 3.118, 15.049], [7.378, 7.782, 12.781], [10.376, 0.768, 19.321], [8.102, 4.507, 11.026], [10.235, 4.365, 22.968], [1.397, 9.678, 16.037], [3.234, 4.366, 22.967], [3.922, 2.397, 12.394], [10.204, 2.359, 16.617], [5.805, 7.275, 11.283], [9.012, 7.018, 15.537], [8.96, 1.692, 13.803], [7.099, 2.531, 12.781], [3.549, 4.683, 15.095], [9.084, 5.724, 14.374], [10.297, 8.271, 15.084], [8.934, 1.127, 16.686], [7.105, 3.036, 11.05], [3.96, 8.314, 18.032], [2.967, 6.5, 13.241], [6.03, 2.82, 17.883], [0.777, 5.091, 12.976], [0.096, 4.8, 14.581], [4.061, 0.231, 13.584], [9.053, 6.352, 12.275]]}, "structure_after_r2SCAN": {"cell_angstrom": [10.5, 10.5, 28.0], "elements": "O Si O O O O Si O O O Si O O Si O O Si Si Si O O Si O O O Si Si O Si O O O Si O O Si Si O O Si O Si O Si O O O O Si Si O O Si O O Si O O Si O O O O O O O Si O O O Si O O O Hf O O O O O Hf O O Hf O O Hf O O O Hf O O O Hf O O O Hf O Hf O O O O O O O O O O O Hf O O Hf Hf Hf O O Hf O O Hf Hf Hf Hf Hf Hf Hf O O O Hf Hf Hf O O O O O O Hf O O Al Ca Al Ca O O O O O Al O O O O Al Ca Ca", "tags": "010010001011001101110100101100110100100110001000000100100001011101101111112212221112112212212112212111222112122222112122222121222111111121111212111111111111111111", "positions_angstrom": [[7.891, 5.193, 6.171], [0.07, 1.99, 10.602], [6.822, 0.282, 7.901], [1.609, 0.13, 7.851], [1.673, 1.676, 10.22], [0.536, 1.276, 5.73], [8.693, 3.921, 6.835], [8.406, 7.182, 7.872], [0.158, 8.502, 12.336], [0.491, 7.145, 7.765], [9.299, 4.52, 9.884], [7.722, 1.962, 9.748], [2.058, 3.404, 5.221], [9.74, 7.282, 8.811], [9.71, 6.095, 9.916], [6.802, 8.775, 9.801], [4.563, 2.6, 8.11], [0.96, 8.356, 10.897], [2.185, 5.725, 12.062], [1.57, 6.852, 11.044], [5.439, 8.671, 7.604], [10.364, 9.277, 13.724], [3.94, 5.146, 5.082], [1.858, 6.798, 5.492], [5.757, 6.07, 9.06], [4.308, 0.776, 5.781], [4.347, 6.028, 14.147], [1.005, 5.532, 15.906], [6.03, 9.64, 8.755], [7.02, 7.79, 5.698], [7.713, 7.995, 15.275], [4.428, 9.136, 11.911], [7.302, 1.797, 8.167], [10.251, 8.48, 9.799], [4.41, 7.724, 5.337], [0.564, 7.515, 6.168], [7.502, 8.81, 13.851], [9.622, 7.086, 5.54], [4.414, 2.258, 5.032], [4.018, 3.342, 11.019], [9.966, 1.46, 11.931], [1.221, 1.483, 8.654], [6.127, 2.892, 8.207], [3.434, 6.524, 5.818], [5.53, 5.514, 13.15], [3.928, 3.719, 7.155], [5.436, 10.142, 5.424], [4.317, 1.161, 7.373], [8.194, 6.815, 6.292], [3.628, 3.622, 5.566], [8.135, 2.38, 6.883], [3.884, 7.755, 9.724], [0.884, 2.815, 6.15], [3.536, 6.479, 7.428], [10.137, 1.423, 9.079], [1.424, 10.497, 6.23], [8.848, 4.271, 8.396], [2.868, 0.084, 5.493], [5.616, 8.594, 5.988], [10.508, 3.634, 10.421], [0.703, 9.109, 5.911], [6.171, 9.629, 14.248], [3.046, 4.65, 11.196], [4.617, 10.209, 9.472], [10.112, 3.799, 6.062], [3.876, 2.683, 9.555], [4.601, 6.938, 8.547], [1.507, 2.741, 7.667], [4.799, 7.142, 15.19], [0.977, 10.344, 14.138], [3.77, 9.236, 10.475], [2.131, 9.419, 10.608], [5.589, 3.789, 11.141], [9.254, 3.59, 17.224], [10.631, 0.456, 21.27], [8.883, 9.84, 20.984], [6.8, 7.842, 17.78], [7.131, 9.518, 22.795], [8.882, 7.116, 20.792], [8.879, 1.866, 20.784], [5.389, 6.591, 18.572], [8.941, 6.154, 16.97], [6.673, 3.949, 15.327], [5.38, 8.37, 22.373], [10.446, 6.101, 19.138], [8.825, 9.848, 13.737], [1.88, 8.372, 22.376], [1.879, 4.593, 20.986], [3.779, 2.409, 17.836], [5.38, 9.84, 20.981], [8.88, 3.117, 22.37], [7.182, 0.471, 19.191], [8.881, 4.591, 20.984], [9.296, 8.949, 18.073], [8.619, 7.242, 18.667], [3.632, 1.825, 22.74], [3.635, 7.076, 22.748], [5.713, 0.058, 16.959], [7.13, 5.705, 21.275], [5.413, 5.161, 17.256], [8.982, 0.316, 18.304], [1.454, 0.9, 16.737], [5.378, 4.592, 20.985], [7.127, 7.077, 22.743], [7.129, 1.825, 22.738], [3.468, 6.269, 19.196], [1.113, 3.178, 17.78], [5.376, 7.117, 20.788], [3.501, 0.154, 19.145], [5.378, 1.866, 20.784], [10.627, 1.824, 22.743], [1.88, 9.841, 20.983], [3.63, 0.456, 21.269], [1.877, 7.119, 20.794], [3.572, 9.567, 15.469], [2.04, 1.585, 18.56], [8.882, 8.369, 22.374], [10.714, 4.966, 17.548], [3.629, 9.518, 22.796], [1.877, 1.868, 20.786], [5.379, 3.117, 22.37], [10.632, 9.516, 22.799], [10.628, 7.074, 22.752], [2.751, 8.246, 19.024], [10.63, 5.707, 21.278], [5.585, 3.458, 13.423], [1.878, 3.119, 22.372], [7.132, 0.454, 21.268], [3.629, 5.707, 21.277], [5.57, 8.756, 16.114], [1.567, 8.483, 17.6], [4.899, 2.119, 14.847], [7.228, 5.68, 19.133], [7.394, 4.351, 17.079], [5.408, 1.143, 18.462], [4.707, 3.405, 16.3], [7.129, 4.265, 22.798], [10.606, 3.04, 14.896], [7.618, 7.789, 12.638], [10.75, 0.654, 19.165], [8.154, 4.498, 11.019], [10.63, 4.264, 22.8], [1.726, 9.592, 15.894], [3.628, 4.265, 22.8], [3.989, 2.438, 12.378], [10.552, 2.277, 16.462], [5.953, 7.215, 11.196], [9.181, 7.011, 15.412], [8.988, 1.708, 13.813], [7.166, 2.496, 12.721], [3.927, 4.609, 14.88], [9.321, 5.664, 14.333], [10.48, 8.222, 15.009], [9.279, 1.047, 16.537], [7.174, 3.014, 11.014], [4.348, 8.25, 17.896], [3.12, 6.492, 13.162], [6.363, 2.764, 17.696], [0.934, 5.083, 12.856], [0.342, 4.733, 14.466], [4.266, 0.25, 13.51], [9.243, 6.292, 12.23]]}, "run_times": ["melt and quench of 2 cells with the learned potential PET-MAD, 64 runs (162 atoms): 1,917 to 4,628 s each on 4 vCPUs (AMD EPYC, Intel Xeon).", "r²SCAN relaxation, 128 runs (162 atoms): 103 to 1,247 s each on 16 vCPUs (AMD EPYC, Intel Xeon).", "HSE06 single point, 4 runs (162 atoms): 404 to 486 s each on 16 vCPUs (AMD EPYC)."]}